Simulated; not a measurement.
{"formula": "AgBiSnS4", "space_group": "Imma", "property": "dielectric response", "method": {"name": "r²SCAN perturbation theory for the field, and r²SCAN+rVV10 finite displacements for the vibrations, at 0 K", "program": "dft", "known_error": "In our tests of r²SCAN on salts of Pb or Bi, without spin–orbit coupling, the static permittivity was typically 17% from the measured one and up to 68% (12 crystals), and no electronic permittivity under 10 was compared with a measurement."}, "notes": ["The indices and the reflectance, at normal incidence, hold well below the gap and above the vibrations, and the polarisability is by Clausius and Mossotti's relation. A single permittivity is a mean over directions, and the single index and the reflectance follow from the mean electronic permittivity. The principal indices are listed lowest first, and the birefringence is their spread.", "Tensors have x along a and y in the plane of a and b, and a Born tensor is that of the atom at its site's listed position, with a row for each direction of the field. An element's sites are numbered in the structure's order.", "The listed frequencies are harmonic, at Γ and transverse, with each degenerate set given once. Stability away from Γ wasn't calculated.", "The remaining notes are on the crystal's structure and ground state.", "r²SCAN+rVV10 puts Cu's and Ag's filled d levels too high, so such a compound's gap is typically 0.6 to 1.1 eV too narrow, and can close."], "caution": "Some of these results are doubtful; see the notes after them.", "structure": {"cell": {"a": 7.722, "b": 7.891, "c": 11.138}, "sites": [["Ag", "4e", 0, 0.25, 0.6272], ["Bi", "4a", 0, 0, 0], ["Sn", "4c", 0.25, 0.25, 0.25], ["S", "8h", 0, 0.0242, 0.2522], ["S", "8i", 0.2527, 0.25, 0.0222]], "relaxed_in": "r²SCAN+rVV10", "starting_structure": "a calculated one from the Alexandria database"}, "values": {"static_permittivity": 21.7, "electronic_permittivity": 8.82, "ionic_permittivity": 12.9, "refractive_index": 2.97, "principal_refractive_indices": [2.878, 3.003, 3.025], "birefringence": 0.147, "reflectance_below_the_gap": 0.246, "electronic_polarisability_Å3_per_formula_unit": 29.3, "static_permittivity_tensor": [[16.3, 0, 0], [0, 28.4, 0], [0, 0, 20.3]], "electronic_permittivity_tensor": [[8.28, 0, 0], [0, 9.02, 0], [0, 0, 9.15]], "born_charges_e": [{"site": "Ag", "mean": 1.19, "tensor": [[1.12, 0, 0], [0, 1.16, 0], [0, 0, 1.29]]}, {"site": "Bi", "mean": 4.54, "tensor": [[3.32, 0, 0], [0, 5.89, 2.03], [0, 1.93, 4.41]]}, {"site": "Sn", "mean": 4.18, "tensor": [[5.03, 0, 1.61], [0, 3.26, 0], [1.61, 0, 4.24]]}, {"site": "S1", "mean": -2.45, "tensor": [[-2.44, 0, 0], [0, -2.02, -0.6], [0, -0.2, -2.88]]}, {"site": "S2", "mean": -2.51, "tensor": [[-2.3, 0, -0.4], [0, -3.13, 0], [-0.85, 0, -2.09]]}], "infrared_active_frequencies_cm-1": [42, 47, 49, 56, 64, 75, 110, 126, 138, 153, 171, 183, 185, 195, 218, 245, 285, 290, 298, 311], "permittivity_that_each_adds": [0.06, 0.0, 0.0, 0.0, 0.13, 0.03, 4.22, 1.29, 0.2, 1.98, 0.25, 1.94, 0.0, 2.1, 0.22, 0.05, 0.21, 0.12, 0.03, 0.04], "other_optical_frequencies_cm-1": [38, 65, 73, 74, 77, 139, 174, 188, 210, 224, 224, 228, 233, 253, 255, 283, 284, 289, 318], "highest_polar_longitudinal_frequency_cm-1": 317}, "ground_state": {"method": "r²SCAN+rVV10", "program": "dft", "energy_above_hull_meV_per_atom": 26, "magnetic_order": "none"}, "notes_on_the_results": {"notes": ["The least direct gap is only 0.81 eV in r²SCAN+rVV10, whose gaps are usually too narrow, and spin–orbit coupling is left out, so the electronic permittivity and the figures that follow from it may be far off.", "Of the 12.9 that the ions add to the mean permittivity, 4.22 comes from the vibration at 110 cm⁻¹ (kinetic energy 38% Bi, 34% S, 14% Ag and 14% Sn), 2.10 from that at 195 cm⁻¹ (74% S and 21% Sn) and 1.98 from that at 153 cm⁻¹ (57% S and 31% Sn). The lowest vibration that adds 0.1 or more is at 64 cm⁻¹ (57% Ag and 34% Sn), and adds 0.13. The polar vibrations' mean frequency, weighted by what each adds and taken over inverse squares, is 136 cm⁻¹. That leaves out those under 64 cm⁻¹, which together add only 0.06.", "The lowest optical vibration's kinetic energy is 73% Bi, 15% S and 12% Sn, and the highest one's 100% S.", "The structure's symmetry forbids piezoelectricity."]}, "run_times": {"this_property": ["r²SCAN+rVV10 finite-difference Γ-point phonons with their ground state (14 atoms, 72 k-points): 2.0 min on 16 vCPUs (Intel Xeon).", "r²SCAN DFPT permittivity and Born charges with their ground state (14 atoms, 72 k-points, 6×6×6 k-mesh for the density and further k-points of its own for the field's response): 1.8 min on 16 vCPUs (AMD EPYC).", "Together these used 60 vCPU-minutes."]}}